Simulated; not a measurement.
{"material": "amorphous SiO₂/largely crystalline HfO₂ with an oxide layer of 75% Ba and 25% Po", "family": "dipole layers between amorphous silica and largely crystalline hafnia", "design": {"dopant": "Ba", "codopant": "Po", "share": 25}, "added_cations_1e14_per_cm2": {"Ba": 5.44, "Po": 1.81}, "method": "Learned potentials made this structure. NEP89 quenched the two films, and PET-MAD relaxed them, and then, with every mass set to 25 u, melted the middle of the stack at 5000 K, held it at 3200 K for 4.5 ps, cooled it to 1400 K in 9 ps and then to 100 K, and relaxed it. r²SCAN at 500 eV (PAW, Γ point, dipole correction) then relaxed it for up to 12 steps, towards 0.12 eV/Å. Atoms tagged 0 stayed where the potentials put them, and those tagged 2 moved as one body. The undoped stacks' and crystalline oxides' values were calculated beforehand in the DFT code, with the same PAW files. A threshold shift is the vacuum step of a blank, which is the same stack with a layer of HfO₂, less this stack's.", "check_against_measurements": "This method missed its check: for six elements, differences between mean shifts were 0.32 V off, where 0.25 was allowed and predicting no change gives 0.44. That supports a large change's direction, and not its size. The other quantities are unchecked. No measured shift was compared for Ba. No measured shift was compared for Po.", "limits": "There is no silicon channel, gate metal or fixed charge, and the layer was put at the interface by hand. The potentials have no explicit long-range electrostatics. PET-MAD's energies favour large dipoles more than r²SCAN's do, so it probably exaggerates differences between layers. The slab's free faces can set its gap. The melt's height is fixed by an assumed volume for each oxide, which the added thickness mostly repeats.", "note": "This is one small glass. Its step scatters from glass to glass by 0.6 to 1.2 V, depending on the layer, so only the mean of many is a prediction. A state's shares are as the DFT code divides it among the atoms, and another division would give other shares.", "zero_of_the_shifts": "The blank only adds HfO₂ to HfO₂, which should shift nothing, yet its vacuum step lies 0.26 ± 0.05 V from that of the stack with no layer, for an unknown cause. So the zero of these shifts is unsure by about that much, and those from the blank were mostly more negative than the measured ones.", "threshold_shift_of_all_cells_V": {"mean": -1.208, "standard_error": 0.083, "cells": 128, "mean_from_the_stack_with_no_layer": -0.944}, "r2SCAN": {"vacuum_step_hafnia_less_silica_eV": -0.444, "slab_gap_eV": 2.747, "highest_filled_state_shares": {"O": 0.96, "Si": 0.0, "Hf": 0.04, "Ba": 0.0, "Po": 0.0}, "lowest_empty_state_shares": {"O": 0.5, "Si": 0.03, "Hf": 0.0, "Ba": 0.01, "Po": 0.46}, "threshold_shift_V": -0.29, "largest_force_left_eV_per_angstrom": 0.097, "dopants": {"Ba": {"effective_coordination_number": 5.85, "oxygen_bond_angstrom": 2.742, "share_of_its_oxygens_on_Si": 0.47, "share_of_its_oxygens_on_Hf": 0.59}, "Po": {"effective_coordination_number": 3.18, "oxygen_bond_angstrom": 2.05, "share_of_its_oxygens_on_Si": 0.43, "share_of_its_oxygens_on_Hf": 0.43}}, "Si_O_Si_bridges": 42, "oxygens_on_one_Si": 13, "O_O_bonds": 0}, "structure_from_the_learned_potentials": {"cell_angstrom": [10.5, 10.5, 30.0], "elements": "O O Si O O O O O O O Si O O O Si Si O O Si Si O O Si Si O O Si O Si Si O Si Si Si Si Si O Si Si O Si O Si O O O O O Si O O O O O O Si O O O O O O O Si O O Si O O O O O O Hf Hf Hf O O O Hf O O O O O Hf O O O Hf Hf Hf O O O Hf O O O O O Hf O O O O O O O Hf O O O O Hf O Hf O O Hf Hf O O O Hf O O O O O Hf O Hf Hf Hf Hf O Hf O O O Hf O Hf Ba O O Ba Ba O Ba O O O Po Ba O Ba O Po O O", "tags": "101000101101001011110110100000111000111111111010111100001000001000010111221122212111221111121222212112122121221211111212211122222221111211122221111111111111111111", "positions_angstrom": [[8.455, 8.737, 10.226], [10.096, 2.97, 6.256], [1.301, 9.774, 11.5], [10.276, 7.886, 8.379], [8.275, 9.634, 7.735], [0.673, 5.413, 7.497], [8.256, 4.865, 10.574], [6.567, 9.819, 5.591], [1.213, 6.453, 9.942], [8.5, 0.045, 12.019], [7.968, 6.648, 6.605], [3.673, 8.712, 14.502], [10.433, 0.871, 7.8], [6.603, 4.826, 8.597], [3.984, 9.166, 12.958], [10.237, 1.318, 6.245], [7.158, 2.003, 12.926], [9.705, 8.966, 18.601], [5.78, 2.435, 16.723], [1.872, 5.356, 10.977], [8.426, 7.992, 5.749], [3.608, 1.805, 11.196], [8.621, 1.662, 12.44], [3.906, 7.888, 8.155], [3.399, 6.209, 11.154], [9.047, 0.356, 5.621], [1.273, 0.52, 8.631], [5.052, 3.951, 6.775], [8.095, 9.594, 6.123], [8.754, 8.41, 8.687], [9.142, 2.431, 11.089], [4.636, 7.16, 10.925], [3.078, 2.594, 9.932], [2.573, 0.771, 6.091], [4.541, 2.48, 7.226], [5.128, 10.182, 6.256], [2.638, 9.077, 12.016], [0.828, 1.598, 13.589], [8.965, 9.016, 11.749], [8.243, 8.09, 12.866], [6.624, 4.852, 10.205], [4.978, 8.063, 12.238], [0.952, 4.534, 13.716], [2.72, 4.11, 10.283], [1.307, 3.056, 13.115], [2.347, 10.496, 7.527], [5.947, 3.63, 10.928], [4.578, 6.407, 8.006], [9.54, 3.837, 10.296], [0.331, 4.444, 10.967], [6.041, 6.305, 10.726], [9.855, 4.864, 13.909], [7.896, 7.128, 8.174], [5.435, 1.147, 6.938], [3.135, 2.264, 6.43], [9.962, 4.317, 7.218], [6.944, 1.414, 16.413], [4.354, 2.448, 8.832], [2.32, 7.533, 7.916], [6.473, 6.124, 6.248], [8.878, 5.3, 6.495], [1.109, 0.936, 5.41], [4.342, 8.263, 9.692], [0.96, 6.769, 8.391], [9.624, 3.639, 8.665], [4.681, 8.892, 7.141], [5.628, 5.337, 7.398], [1.778, 1.943, 9.202], [3.78, 10.468, 5.332], [0.054, 8.789, 11.866], [9.681, 1.637, 13.721], [1.17, 10.015, 9.893], [5.726, 5.716, 22.658], [6.981, 2.214, 24.239], [1.585, 5.057, 17.099], [8.247, 4.568, 18.272], [8.449, 5.718, 22.844], [5.727, 2.215, 22.657], [5.689, 0.465, 24.614], [6.57, 6.267, 20.774], [5.687, 7.471, 24.613], [5.116, 9.045, 18.766], [4.182, 4.072, 20.86], [1.522, 1.257, 15.005], [0.434, 3.967, 24.605], [9.565, 7.466, 23.132], [4.672, 2.176, 17.984], [2.796, 0.165, 17.519], [8.316, 5.768, 19.835], [8.223, 2.162, 20.42], [10.414, 9.371, 20.399], [6.983, 9.213, 24.239], [0.277, 6.46, 16.186], [3.201, 2.217, 22.853], [5.729, 9.211, 22.656], [9.564, 3.966, 23.131], [0.435, 0.466, 24.606], [7.236, 8.034, 20.682], [8.451, 9.215, 22.845], [6.895, 3.695, 19.959], [10.02, 7.48, 21.047], [4.313, 7.469, 23.143], [6.387, 3.898, 17.264], [8.13, 7.464, 24.662], [2.876, 3.966, 24.665], [1.726, 4.497, 15.15], [5.688, 3.969, 24.614], [5.509, 5.89, 19.126], [8.128, 3.966, 24.658], [1.726, 9.215, 24.239], [9.657, 3.789, 21.052], [0.434, 7.466, 24.606], [4.779, 0.043, 12.921], [0.525, 9.015, 16.096], [9.395, 7.759, 17.012], [4.196, 0.07, 20.812], [10.338, 5.6, 20.445], [0.477, 5.71, 22.65], [3.39, 4.939, 18.228], [1.727, 5.714, 24.238], [6.982, 5.716, 24.239], [8.942, 2.602, 18.627], [7.003, 0.695, 20.052], [1.689, 2.986, 17.458], [9.564, 0.467, 23.133], [3.199, 9.219, 22.853], [2.875, 0.467, 24.668], [3.199, 5.718, 22.852], [0.474, 2.214, 22.651], [8.13, 0.465, 24.661], [4.315, 0.467, 23.144], [9.52, 0.566, 20.994], [3.364, 6.214, 19.896], [3.222, 9.658, 19.17], [5.982, 9.584, 20.46], [4.315, 3.969, 23.142], [2.43, 7.822, 19.284], [2.841, 1.777, 16.478], [4.615, 7.327, 21.079], [0.476, 9.212, 22.651], [8.447, 2.216, 22.845], [1.728, 2.216, 24.237], [2.873, 7.466, 24.666], [5.053, 3.838, 19.109], [6.747, 10.288, 14.471], [8.093, 6.193, 17.143], [10.372, 5.084, 18.389], [5.857, 0.909, 10.639], [5.621, 6.884, 16.552], [6.771, 5.706, 14.285], [1.727, 2.47, 20.379], [1.705, 5.529, 12.674], [8.151, 8.872, 16.094], [1.104, 0.614, 12.354], [8.225, 5.913, 13.013], [4.522, 3.444, 12.988], [2.826, 6.757, 16.452], [9.522, 0.7, 16.869], [1.748, 5.213, 20.345], [1.695, 7.722, 15.083], [1.509, 10.384, 20.011], [4.604, 2.467, 15.547]]}, "structure_after_r2SCAN": {"cell_angstrom": [10.5, 10.5, 30.0], "elements": "O O Si O O O O O O O Si O O O Si Si O O Si Si O O Si Si O O Si O Si Si O Si Si Si Si Si O Si Si O Si O Si O O O O O Si O O O O O O Si O O O O O O O Si O O Si O O O O O O Hf Hf Hf O O O Hf O O O O O Hf O O O Hf Hf Hf O O O Hf O O O O O Hf O O O O O O O Hf O O O O Hf O Hf O O Hf Hf O O O Hf O O O O O Hf O Hf Hf Hf Hf O Hf O O O Hf O Hf Ba O O Ba Ba O Ba O O O Po Ba O Ba O Po O O", "tags": "101000101101001011110110100000111000111111111010111100001000001000010111221122212111221111121222212112122121221211111212211122222221111211122221111111111111111111", "positions_angstrom": [[8.485, 8.752, 10.229], [10.096, 2.97, 6.256], [1.301, 9.814, 11.482], [10.276, 7.886, 8.379], [8.275, 9.634, 7.735], [0.673, 5.413, 7.497], [8.289, 4.919, 10.538], [6.567, 9.819, 5.591], [1.216, 6.55, 9.956], [8.466, 0.104, 12.007], [7.968, 6.648, 6.605], [3.755, 8.898, 14.452], [10.433, 0.871, 7.8], [6.603, 4.826, 8.597], [4.024, 9.205, 12.871], [10.237, 1.318, 6.245], [7.226, 2.126, 12.946], [9.632, 9.368, 18.384], [5.786, 2.829, 16.57], [1.87, 5.396, 10.9], [8.426, 7.992, 5.749], [3.633, 2.091, 11.276], [8.654, 1.707, 12.44], [3.906, 7.888, 8.155], [3.489, 6.128, 11.083], [9.047, 0.356, 5.621], [1.273, 0.52, 8.631], [5.052, 3.951, 6.775], [8.095, 9.594, 6.123], [8.754, 8.41, 8.687], [9.161, 2.468, 11.073], [4.664, 7.169, 10.89], [3.073, 2.671, 9.922], [2.573, 0.771, 6.091], [4.541, 2.48, 7.226], [5.128, 10.182, 6.256], [2.62, 9.082, 12.007], [0.903, 1.715, 13.474], [8.94, 9.074, 11.764], [8.223, 8.107, 12.845], [6.663, 4.93, 10.192], [4.938, 7.986, 12.256], [0.926, 4.67, 13.626], [2.626, 4.202, 10.034], [1.279, 3.201, 13.005], [2.347, 10.496, 7.527], [5.966, 3.765, 10.974], [4.578, 6.407, 8.006], [9.549, 3.864, 10.284], [0.33, 4.509, 10.919], [6.117, 6.401, 10.683], [9.832, 4.976, 13.821], [7.896, 7.128, 8.174], [5.435, 1.147, 6.938], [3.135, 2.264, 6.43], [9.962, 4.317, 7.218], [6.983, 1.827, 16.351], [4.354, 2.448, 8.832], [2.32, 7.533, 7.916], [6.473, 6.124, 6.248], [8.878, 5.3, 6.495], [1.109, 0.936, 5.41], [4.335, 8.272, 9.686], [0.96, 6.769, 8.391], [9.624, 3.639, 8.665], [4.681, 8.892, 7.141], [5.628, 5.337, 7.398], [1.803, 1.907, 9.246], [3.78, 10.468, 5.332], [0.035, 8.897, 11.933], [9.762, 1.682, 13.67], [1.156, 9.988, 9.869], [5.674, 6.184, 22.439], [6.929, 2.682, 24.021], [1.546, 5.34, 16.968], [8.222, 4.976, 18.069], [8.397, 6.186, 22.626], [5.675, 2.683, 22.438], [5.637, 0.934, 24.395], [6.542, 6.694, 20.563], [5.635, 7.939, 24.395], [5.094, 9.424, 18.55], [4.158, 4.535, 20.682], [1.645, 1.441, 14.866], [0.382, 4.435, 24.387], [9.513, 7.935, 22.914], [4.646, 2.573, 17.799], [2.904, 0.454, 17.269], [8.285, 6.244, 19.584], [8.172, 2.605, 20.229], [10.336, 9.816, 20.172], [6.931, 9.681, 24.021], [0.253, 6.735, 15.945], [3.149, 2.685, 22.635], [5.677, 9.68, 22.437], [9.512, 4.435, 22.913], [0.383, 0.934, 24.388], [7.194, 8.463, 20.499], [8.399, 9.684, 22.627], [6.874, 4.171, 19.771], [9.985, 7.934, 20.83], [4.261, 7.937, 22.925], [6.333, 4.312, 17.088], [8.078, 7.933, 24.444], [2.824, 4.435, 24.447], [1.736, 4.685, 15.034], [5.636, 4.437, 24.396], [5.435, 6.305, 18.933], [8.076, 4.435, 24.439], [1.674, 9.684, 24.02], [9.581, 4.255, 20.838], [0.382, 7.934, 24.388], [4.842, 0.04, 12.662], [0.562, 9.298, 15.934], [9.388, 8.131, 16.799], [4.124, 0.471, 20.573], [10.29, 6.048, 20.244], [0.425, 6.179, 22.431], [3.325, 5.244, 18.097], [1.675, 6.182, 24.019], [6.93, 6.185, 24.02], [8.888, 3.008, 18.431], [6.929, 1.143, 19.91], [1.642, 3.254, 17.317], [9.512, 0.936, 22.915], [3.147, 9.687, 22.635], [2.823, 0.935, 24.45], [3.148, 6.186, 22.633], [0.422, 2.683, 22.433], [8.078, 0.933, 24.442], [4.263, 0.936, 22.926], [9.492, 1.035, 20.766], [3.321, 6.581, 19.752], [3.179, 9.996, 18.976], [5.928, 10.004, 20.254], [4.263, 4.437, 22.924], [2.371, 8.167, 19.092], [2.884, 2.111, 16.34], [4.565, 7.783, 20.862], [0.424, 9.68, 22.433], [8.395, 2.684, 22.626], [1.676, 2.684, 24.019], [2.821, 7.935, 24.448], [5.018, 4.244, 18.928], [6.507, 10.645, 14.55], [8.075, 6.572, 16.893], [10.337, 5.456, 18.195], [5.915, 1.143, 10.667], [5.576, 7.318, 16.428], [6.688, 5.761, 14.144], [1.679, 2.871, 20.176], [1.716, 5.636, 12.578], [8.171, 9.249, 15.879], [1.188, 0.719, 12.25], [8.172, 5.984, 12.941], [4.424, 3.952, 12.942], [2.788, 7.016, 16.321], [9.569, 1.102, 16.699], [1.682, 5.584, 20.143], [1.685, 7.972, 14.95], [1.43, 10.792, 19.679], [4.652, 2.759, 15.352]]}, "run_times": ["melt and quench of 2 cells with the learned potential PET-MAD, 64 runs (162 atoms): 1,970 to 12,846 s each on 4 vCPUs (AMD EPYC, Intel Xeon).", "r²SCAN relaxation, 128 runs (162 atoms): 371 to 2,532 s each on 16 vCPUs (AMD EPYC, Intel Xeon).", "HSE06 single point, 4 runs (162 atoms): 584 to 1,464 s each on 16 vCPUs (AMD EPYC, Intel Xeon)."]}